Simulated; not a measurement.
{"formula": "K2H4TeO6", "space_group": "C2/c", "property": "relaxed structure and formation energy", "method": {"name": "r²SCAN+rVV10", "program": "dft", "known_error": "On layered crystals in our tests, it missed measured formation enthalpies by 0.08 eV per atom and volumes by 1.9% on average. Its competing phases and elements may have used any of our builds. Put on one zero, their energies agreed within 0.13 meV per atom in nine of ten, but about one magnetic run in fifty ended in another state."}, "notes": ["A learned potential took the relaxation's first steps, and DFT finished it. No distortion of lower symmetry was looked for, except any that an order of spins or orbitals brings, so the crystal may be unstable against one.", "The values with spin–orbit coupling rest on a further run, with no atom moved. All the others leave it out.", "The hull is built from a list of measured and predicted phases of these elements, in the same method. Most of those were relaxed by a learned potential and then loosely by DFT, which in a few left the potential's cell as it was.", "The formation energy leaves out zero-point energy, which matters with so much hydrogen.", "A label such as K1 counts that element's sites, in the structure's order.", "The formation energy is relative to bcc K, H₂ molecules, trigonal Te and O₂ molecules.", "Our list of phases has no other structure of this formula, so none was compared.", "The gap in r²SCAN+rVV10 is typically 20 to 30% too narrow, by our tests."], "values": {"formation_energy_eV_per_atom": -1.39, "energy_above_hull_meV_per_atom": 0, "cohesive_energy_eV_per_atom": 3.76, "band_gap_eV": 3.64, "gap_is_direct": true, "least_direct_gap_eV": 3.64, "density_g_per_cm3": 3.09, "volume_Å3_per_atom": 12.65, "magnetic_order": "none", "formation_energy_with_spin_orbit_eV_per_atom": -1.385, "band_gap_with_spin_orbit_eV": 3.64, "least_direct_gap_with_spin_orbit_eV": 3.64, "dimensions_of_bonding": 2, "is_polar": false, "nearest_neighbours_Å": {"H–O": 1.0, "Te–O": 1.87, "K–O": 2.71}, "neighbours": {"K1 and K2": "6 O at 2.71 to 2.76 Å", "H1 and H2": "1 O at 1.00 Å, facing 1 O at 1.67 to 1.71 Å (O–H···O 164 to 165°)", "Te": "6 O (2 at 1.87, 2 at 1.97 and 2 at 1.98 Å) [TeO₆ octahedron, angles 84 to 94°]", "O1 and O3": "1 H at 1.00 Å, 1 Te at 1.97 to 1.98 Å and 2 K at 2.74 to 2.76 Å", "O2": "2 H at 1.67 and 1.71 Å (bonded to other atoms), 1 Te at 1.87 Å and 2 K at 2.71 and 2.74 Å"}, "shortest_distances_of_other_pairs_Å": {"K–K": 3.75}, "lowest_mixture_of_other_formulas": [{"formula": "K6(H4TeO6)(H4Te2O10)·12H2O", "space_group": "P1", "share_of_atoms": 0.663, "formation_energy_eV_per_atom": -1.263, "structure_is_from": "the Materials Project"}, {"formula": "K2TeO4", "space_group": "C2/c", "share_of_atoms": 0.337, "formation_energy_eV_per_atom": -1.617, "structure_is_from": "our own calculations"}], "energy_above_that_mixture_meV_per_atom": -8}, "structure": {"cell": {"a": 6.507, "b": 11.28, "c": 9.004, "beta": 95.56}, "sites": [["K", "4e", 0, 0.1377, 0.25], ["K", "4e", 0, 0.8024, 0.25], ["H", "8f", 0.0469, 0.3665, 0.0261], ["H", "8f", 0.2252, 0.4533, 0.4792], ["Te", "4e", 0, 0.4798, 0.25], ["O", "8f", 0.1054, 0.3495, 0.1303], ["O", "8f", 0.1114, 0.4075, 0.6278], ["O", "8f", 0.2357, 0.0317, 0.6239]], "relaxed_in": "r²SCAN+rVV10", "before_relaxation": {"source": "a guess, made by putting other elements into another crystal's structure, and relaxing or resizing it with learned potentials", "space_group": "C2/c", "cell": {"a": 6.557, "b": 11.445, "c": 9.08, "beta": 94.93}, "sites": [["K", "4e", 0, 0.1359, 0.25], ["K", "4e", 0, 0.8001, 0.25], ["H", "8f", 0.0491, 0.367, 0.0274], ["H", "8f", 0.2213, 0.4518, 0.477], ["Te", "4e", 0, 0.4787, 0.25], ["O", "8f", 0.1052, 0.3491, 0.1297], ["O", "8f", 0.1122, 0.4097, 0.6273], ["O", "8f", 0.2374, 0.0347, 0.6254]]}}, "notes_on_the_results": {"notes": ["The strongest bonds, judged by their lengths, form layers, and the shortest contact between those is H–O at 1.67 Å. Between atoms other than H it is O–O at 2.65 Å.", "The relaxed crystal is itself among the listed phases, one built by analogy with a form of Na₂H₄TeO₆.", "No moments survive from a start with parallel spins.", "The band gap is direct, at Γ. The valence bands are as high at the zone-boundary point k = (0.5, 0.5, −0.5), to within 0.01 eV. Here k is in the reciprocal axes of the conventional cell."]}, "run_times": {"relaxation_and_ground_state": ["The learned potential PET-MAD, first guess at the structure, which DFT may not use (26 atoms): 14 s on 4 vCPUs (AMD EPYC).", "r²SCAN+rVV10 single point (26 atoms, 30 k-points, spin-polarised): 9 s on 16 vCPUs (Intel Xeon).", "r²SCAN+rVV10 single point (26 atoms, 18 k-points): 13 s on 4 vCPUs (Intel Xeon).", "r²SCAN+rVV10 relaxation, 2 runs (26 atoms): 8 s (30 k-points, 8 steps) and 19 s (128 k-points, 2 steps) on 16 vCPUs.", "r²SCAN+rVV10 single point with band energies, 2 runs (26 atoms, 30 k-points): 7 s (bands at 75 k-points) and 16 s (bands at 28 k-points) on 16 vCPUs.", "r²SCAN+rVV10+SOC single point with band energies (26 atoms, 18 k-points, bands at 12 k-points): 16 s on 16 vCPUs (Intel Xeon).", "Together these used 22 vCPU-minutes."]}}